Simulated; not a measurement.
{"step": "RuCl2* + H* → RuCl* + HCl*", "face": "RuAl(100)", "about": "Part of a network of reactions for the thermal atomic layer deposition of RuAl on itself. The slab was cut from the crystal at rev-vdW-DF2's lattice (a = 2.993 Å), and is 8.8 Å thick, with its lowest 57% of atoms held and Al outermost. In rev-vdW-DF2 it had the lowest surface energy of 8 endings of 5 low-index faces that aren't polar, each in its smallest cell, at chemical potentials midway between those of the film's equilibria with its two neighbouring solids. In rev-vdW-DF2's tests of this slab with Cl, CO and an adatom, a finer k-mesh than the energies' moved an energy of adsorption by up to 0.02 eV (0.9%), a wider cell (where the site was the same) by 0.02 eV (0.9%), and more held layers by 0.02 eV (1.2%), where the percentages are of those energies' mean size.", "method": "Plane-wave PAW DFT in our DFT code. rev-vdW-DF2 made the structures and vibrations, from starts that learned potentials proposed, and r²SCAN+rVV10, optB88-vdW and RPBE are single points on those structures. optB88-vdW is close kin to rev-vdW-DF2, so their agreement shows little, and RPBE has no dispersion, so it binds large fragments too weakly. A star marks what is adsorbed. Each fragment is alone in its cell on a clean face, where a film that grows is crowded and rough. Energies are electronic, with no zero-point energy unless they say so. The slab is Al48Ru36, with its lowest 48 atoms held, in a cell of 1.07 nm² by 25 Å, with a dipole correction. Its k-mesh is 2×2 shifted for structures and 3×3 for energies, which are extrapolated from a Gaussian smearing of 0.2 eV. Each energy had a search for lower electronic states. rev-vdW-DF2's also tested for a magnet, and the other methods have spin only where it found one. Wavenumbers are with the slab held still, so by the reduced mass the stretch of a bond to one of its atoms is too low, by up to about half where that atom is much the lighter. Reactants and products are each at their lowest found, and apart, from runs that aren't among those timed here. Atoms count as bonded within 1.22 times the sum of their covalent radii plus 0.1 Å, and hollows of different stacking aren't told apart.", "search": "The learned potential PET-MAD began 36 scans and 80 guesses with the bonds half made, and refined the lowest. DFT tried 1 of the lowest paths, and a lower one may exist. Moves between sites and conformers are taken to be faster than the step. One calculator jumped between all these structures, which is the likely cause of any warning on its trajectory's energy.", "known_errors": ["Against 15 barriers of small molecules on Ru, Rh, Ir and NiAl, derived from measurements (three are those of functionals that match molecular beams, one of them RPBE), the mean absolute error was 0.41 eV (46% of the mean size) in rev-vdW-DF2, 0.50 (55%) in r²SCAN+rVV10, 0.35 (39%) in optB88-vdW and 0.16 (18%) in RPBE. On average rev-vdW-DF2 put the 7 from the gas 0.56 eV (77%) too low, the 5 splittings on the surface 0.29 eV (31%) too low and the 3 recombinations 0.28 eV (22%) too high. In rev-vdW-DF2, 29 differences between them of over 0.2 eV (0.87 on average) were 58% off, and 86% had the right sign. So rev-vdW-DF2 missed our pass mark (0.2 eV and 25%, with differences under 50% off and 85% right in sign). RPBE met it. Trends between faces are barely tested. No measured case had a halogen, a precursor or a large ligand, or was on Mo or a silicide.", "In all 26 whole reactions that were checked against tabulated enthalpies (of metal halides, carbonyls and RuO₄), all four methods put the way from the gaseous precursor to the film too far uphill, by a mean 1.6 to 1.9 eV a molecule (47% to 57% of the mean size). Their spread doesn't show this error, and how it's shared among the steps is unknown.", "A random 162 steps were searched again on PET-MAD alone, about three times as hard and from another seed. In rev-vdW-DF2 its top was over 0.1 eV lower (about 14% of a typical barrier) in 24, and that much higher in 11. Only 10 of the lower ones were converged saddles that lead to the products, and those were at most 0.5 eV lower.", "As a test of the program alone, VASP made r²SCAN+rVV10 single points on the same structures for 1099 steps of smaller fragments without spin. Its barriers differed from our DFT code's by a mean 0.004 eV (0.6% of their mean size), and by at most 0.03."], "outcome": "On the lowest proposed path DFT couldn't converge this step's saddle, so the barrier is only an estimate, which may be too high or too low. The top is no stationary point: DFT relaxed it with its reacting coordinates held where PET-MAD's path was highest, and with springs on any other bond within the adsorbate that was about to part. Its distances from the slab were held too, as a first relaxation slid away from that point or was otherwise unsound. ", "reaction_energy_eV": {"rev-vdW-DF2": 1.29, "r²SCAN+rVV10": 1.38, "optB88-vdW": 1.37, "RPBE": 1.02, "range": "0.36 eV, 28% of their mean size (0.09 eV without RPBE)", "signs": "agree"}, "in_rev-vdW-DF2": {"apart": {"RuCl2*": "Ru to 4 Al and 1 Ru; Cl to 1 Al (×2)", "H*": "H to 1 Al", "RuCl*": "Ru to 4 Al and 1 Ru", "HCl*": "no bond to the slab"}, "at_the_top": {"bonds_to_the_slab_Å": {"Ru1–Al(s)": [2.44, 2.45, 2.46, 2.5], "Ru1–Ru(s)": [2.95], "Cl3–Al(s)": [2.45]}, "own_bonds_Å": {"Ru1–Cl3": 2.43, "Cl2–H4": 1.3}, "bader_charge_e": -2.5, "bader_charges_e": {"Ru1": -1.7, "Cl2": -0.36, "Cl3": -0.72, "H4": 0.28}, "work_function_eV": {"clean": 3.36, "with_it": 4.2}, "d_band_centre_of_the_bonded_atoms_when_clean_eV": -1.24, "largest_move_of_a_slab_atom_Å": 0.2, "wavenumbers_cm-1": "65i 61i 42 57 85 112 125 154 187 201 261 2561", "structure_Å": "Ru1 0.00 0.00 1.54; Cl2 2.50 3.49 2.88; Cl3 -2.11 -0.49 2.64; H4 1.85 2.45 2.45; Ru(s) 0.06 0.03 -1.41; Al(s) 0.46 -1.94 0.11; Al(s) -0.33 1.99 0.12; Al(s) 2.06 0.43 0.17; Al(s) -2.01 -0.38 0.20"}}, "run_times": ["a search for a fragment's poses with the learned potential PET-MAD (87 atoms): 421 s on 16 vCPUs (AMD EPYC).", "a search for a step's saddles with the learned potential PET-MAD (88 atoms): 856 s on 16 vCPUs (AMD EPYC).", "rev-vdW-DF2 search for a saddle and its ends in our DFT code, with the learned potential PET-MAD choosing the steps (88 atoms): 520 s on 16 vCPUs (AMD EPYC).", "rev-vdW-DF2 relaxation of a slab in our DFT code (84 atoms): 28 s on 16 vCPUs (AMD EPYC).", "rev-vdW-DF2 single point on a slab in our DFT code, with a search for lower electronic states, 3 runs (84 to 88 atoms): 19 to 370 s each on 16 vCPUs (AMD EPYC).", "r²SCAN+rVV10 single point on a slab in our DFT code, with a search for lower electronic states, 2 runs (84 to 88 atoms): 89 to 134 s each on 16 vCPUs (AMD EPYC).", "optB88-vdW single point on a slab in our DFT code, with a search for lower electronic states, 2 runs (84 to 88 atoms): 42 to 83 s each on 16 vCPUs (AMD EPYC, Intel Xeon).", "RPBE single point on a slab in our DFT code, with a search for lower electronic states, 2 runs (84 to 88 atoms): 21 to 40 s each on 16 vCPUs (AMD EPYC).", "rev-vdW-DF2 relaxation of a held top in our DFT code, with the learned potential PET-MAD choosing the steps (88 atoms): 81 s on 16 vCPUs (AMD EPYC).", "rev-vdW-DF2 force constants of an adsorbate by finite differences in our DFT code (88 atoms): 421 s on 16 vCPUs (AMD EPYC)."]}